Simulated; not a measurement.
{"formula": "LaYTe2", "space_group": "R3m", "property": "optical response and colour of a metal", "method": {"name": "r²SCAN+rVV10", "program": "dft", "known_error": "In our tests on 21 metals, its reflectance near 633 nm missed the measured one by 4 percentage points in the median, but by 19 to 28 in copper, TiN and AuAl₂, and in an earlier test by 38 in VN."}, "notes": ["The spectrum is that of independent particles, without local fields or spin–orbit coupling. The free electrons' damping isn't calculated, but taken as 0.1 eV. The transitions between bands are smeared by 0.1 eV, and their lifetimes, which would smooth peaks and dips, are left out.", "A reflectance is a flat surface's at normal incidence, and the colour is that of its mirror reflection in daylight. They and ε are means over polarisations. The film is free-standing and has that mean ε, and the sunlight is AM1.5G. The sphere is far smaller than the wavelength, and a value for a range is a mean over photon energy. The dip is the lowest clear local minimum from 390 to 750 nm, and its place is only rough.", "r²SCAN+rVV10 misplaces the f levels of La, so the transitions from or to them are unreliable.", "The lowest plasmon is taken as the first energy at which ε₁ rises through zero with an ε₂ under 2, or under 5 if that zero is sharp. The strongest peak of energy loss can lie far higher. Over 8 eV ε₁ often grazes zero, so the plasmon can be many eV wide, and another zero could have counted. Its energy hasn't been tested against measurement."], "caution": "The crystal's structure or ground state is in some doubt; see the notes after the results.", "structure": {"cell": {"a": 4.299, "c": 23.63}, "sites": [["La", "3a", 0, 0, 0], ["Y", "3a", 0, 0, 0.1756], ["Te", "3a", 0, 0, 0.4248], ["Te", "3a", 0, 0, 0.5839]], "relaxed_in": "r²SCAN+rVV10", "starting_structure": "a calculated one from the Alexandria database"}, "values": {"unscreened_plasma_energy_of_free_electrons_eV": 2.05, "least_unscreened_plasma_energy_over_polarisations_eV": 1.65, "polarisation_of_plasmon_and_onset": "across c", "lowest_plasmon_eV": 14.14, "interband_onset_eV": null, "reflectance_percent": {"450 nm": 20, "550 nm": 15, "633 nm": 34, "650 nm": 39}, "permittivity_at_633_nm": {"ε1": -0.72, "ε2": 3.8}, "dip_in_reflectance": {"wavelength_nm": 530, "reflectance_percent": 15}, "interband_ε2": {"0.5 eV": 64, "0.75 eV": 40, "1 eV": 38, "1.25 eV": 16, "1.5 eV": 7.9, "2 eV": 3.5, "3 eV": 4.1, "5 eV": 8.8}, "plasmonic_quality_−ε1/ε2_at_633_nm": 0.19, "colour_CIELAB": {"L*": 50, "a*": 21, "b*": -3, "C*": 21}, "sunlight_absorbed_by_an_opaque_piece_percent": 55, "daylight_through_a_10_nm_film_percent": 73, "width_of_hyperbolic_range_eV": 0.0, "absorption_of_a_small_sphere_in_water_um2_per_um3": {"400 to 700 nm": 18, "700 to 1350 nm": 13}, "mean_interband_ε2_from_800_to_2500_nm": 31}, "ground_state": {"method": "r²SCAN+rVV10", "program": "dft", "energy_above_hull_meV_per_atom": 54, "magnetic_order": "none"}, "notes_on_the_results": {"notes": ["The free electrons' plasma energy is 2.05 eV (2.2 across c and 1.6 along c). The plasmon is given for light polarised across c, where the crystal conducts best. That polarisation's ε₁ first rises through zero at 0.25 eV, but with an ε₂ of 36 that is too damped to count as a plasmon. The lowest zero that is sharp, or has little loss, is the plasmon at 14.14 eV. By axis, the lowest plasmons are: none under 8 eV (a zero at 0.25 eV is too damped) across c and 2.08 eV (a zero at 0.20 eV is too damped) along c.", "Up to 8 eV, the mean ε₂ of the transitions between bands has local peaks of 64 at 0.5 eV and 9.3 at 6.1 eV. For light polarised across c, the ε₂ of the transitions between bands is already over 1 at 0.3 eV, the lowest energy that is looked at, so no onset is given. A clear window, in which it stays under 1 just above the plasmon, is looked for only where the plasmon lies under 5 eV.", "At 633 nm, by axis, ε is −0.10 + 4.3i across c and −2.0 + 2.9i along c. Depending on the polarisation, it reflects 29% across c and 44% along c, a contrast of 15 points.", "Between 0.5 and 5 eV, a small sphere of it in water absorbs with its most prominent peak at 1.92 eV, where its cross-section for each volume is 41 μm² per μm³ and ε is −2.7 + 3.1i for the polarisation that absorbs most. The sphere's plasmon needs ε₁ near −3.5 and a small ε₂.", "From 0.56 eV to 1.01 eV, ε₁ is negative for one polarisation and positive for another, and that is the widest of several such stretches. But to count as hyperbolic it has to be larger in size than ε₂ in both, and no such range is 0.05 eV wide. Within that stretch it comes nearest at 0.93 eV, where ε is −10 + 30i across c and 18 + 54i along c.", "The remaining notes are on the crystal's structure and ground state.", "Another structure of this formula, one from Alexandria in space group R-3m, lies 43 meV per atom below the crystal."]}, "run_times": {"this_property": ["r²SCAN+rVV10 single point with independent-particle optics (4 atoms, 500 k-points, 80 bands, k·p interpolation between the k-points): 78 s on 4 vCPUs (Intel Xeon)."]}}